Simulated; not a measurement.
{"formula": "CaLa2SnO6", "space_group": "R3", "property": "band gap", "method": {"name": "HSE06, without phonons or spin–orbit coupling, but for the values that name the coupling", "program": "dft", "known_error": "In our tests on crystals other than halides to which it gave 4 to 6 eV, HSE06 missed 14 measured band gaps by 0.4 eV on average, nearly always too narrow, and 28 edges of absorption by as much, either way."}, "notes": ["The change that spin–orbit coupling makes to the gap is from HSE06 made self-consistent with it.", "Coordinates of k are in the reciprocal axes of the conventional cell."], "structure": {"cell": {"a": 5.91, "c": 14.41}, "sites": [["Ca", "3a", 0, 0, 0], ["La", "3a", 0, 0, 0.2379], ["La", "3a", 0, 0, 0.7339], ["Sn", "3a", 0, 0, 0.5032], ["O", "9b", 0.0399, 0.7449, 0.5931], ["O", "9b", 0.068, 0.3409, 0.0975]], "relaxed_in": "r²SCAN", "starting_structure": "a calculated one from the Alexandria database"}, "values": {"band_gap_eV": 5.54, "gap_type": "indirect", "valence_top_at": "zone-boundary point k = (0.5, 0, 0.5)", "conduction_bottom_at": "Γ", "least_direct_gap_eV": 5.81, "least_direct_gap_at": "Γ", "band_gap_with_spin_orbit_eV": 5.54, "least_direct_gap_with_spin_orbit_eV": 5.8}, "ground_state": {"method": "r²SCAN", "program": "dft", "energy_above_hull_meV_per_atom": 34, "band_gap_eV": 4.6, "band_gap_with_spin_orbit_eV": 4.6, "magnetic_order": "none"}, "notes_on_the_results": {"notes": ["The remaining notes are on the crystal's structure and ground state.", "The crystal lies 34 meV per atom above another structure of this formula, one from our own calculations in space group P2_1/c."]}, "run_times": {"this_property": ["HSE06 single point with band energies, 2 runs (10 atoms): 11 s (3×3×3 k-mesh, bands at 1 k-point) and 27 s (50 k-points, bands at 4 k-points) on 16 vCPUs (Intel Xeon).", "HSE06+SOC single point with band energies (10 atoms, 3×3×3 k-mesh, bands at 1 k-point): 2.4 min on 16 vCPUs (Intel Xeon).", "Together these used 49 vCPU-minutes."]}}